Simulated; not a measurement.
{"formula": "C9H9NO5S", "space_group": "P-1", "property": "electric field gradients and quadrupole couplings", "method": {"name": "r²SCAN+rVV10", "program": "dft", "known_error": "In our tests on 74 crystals, 83 quadrupole couplings of various elements lay typically 10% from the measured ones, and within 25% four times in five, though small ones can be far off."}, "notes": ["The gradients are for atoms at rest. Vzz is the tensor's principal value of largest size. A coupling is the size of eQVzz/h, for the isotope's tabulated quadrupole moment Q (Stone, IAEA, INDC(NDS)-0833, 2021). A site's number counts its element's sites in the structure's order.", "Our tests had no ²H, and no ¹⁴N in a molecule. Where water or a CH₃, NH₃ or NH₄ group turns, a measured coupling is an average, and can be far smaller.", "The remaining notes are on the crystal's structure and ground state.", "In a crystal of molecules, the gap in r²SCAN+rVV10 was typically 35 to 45% narrower than by G₀W₀ in our tests."], "caution": "Some of these results are doubtful; see the notes after them.", "structure": {"cell": {"a": 7.374, "b": 8.368, "c": 8.37, "alpha": 113.36, "beta": 96.08, "gamma": 97.83}, "sites": [["C", "2i", 0.0634, 0.1808, 0.2728], ["C", "2i", 0.1419, 0.145, 0.411], ["C", "2i", 0.201, 0.4851, 0.4249], ["C", "2i", 0.2281, 0.657, 0.43], ["C", "2i", 0.2509, 0.2814, 0.5582], ["C", "2i", 0.2847, 0.4558, 0.569], ["C", "2i", 0.3397, 0.7955, 0.5735], ["C", "2i", 0.3987, 0.6008, 0.7145], ["C", "2i", 0.4256, 0.767, 0.7157], ["H", "2i", 0.0278, 0.9201, 0.8439], ["H", "2i", 0.0311, 0.363, 0.1771], ["H", "2i", 0.1139, 0.0098, 0.3982], ["H", "2i", 0.2227, 0.2541, 0.9434], ["H", "2i", 0.3134, 0.2574, 0.6677], ["H", "2i", 0.3802, 0.1569, 0.88], ["H", "2i", 0.3617, 0.9269, 0.5757], ["H", "2i", 0.4647, 0.5771, 0.8229], ["H", "2i", 0.5154, 0.8777, 0.826], ["O", "2i", 0.1063, 0.7404, 0.0369], ["O", "2i", 0.1314, 0.6829, 0.2952], ["O", "2i", 0.2578, 0.1395, 0.9101], ["O", "2i", 0.2804, 0.5137, 0.0463], ["O", "2i", 0.4095, 0.8266, 0.2254], ["N", "2i", 0.0934, 0.3449, 0.2833], ["S", "2i", 0.2439, 0.6903, 0.1347]], "relaxed_in": "r²SCAN+rVV10", "starting_structure": "a measured one from the Crystallography Open Database"}, "values": {"sites": {"C1": {"Vzz_1e21_V_per_m2": 4.01, "asymmetry": 0.99}, "C2": {"Vzz_1e21_V_per_m2": 2.75, "asymmetry": 0.26}, "C3": {"Vzz_1e21_V_per_m2": -2.65, "asymmetry": 0.27}, "C4": {"Vzz_1e21_V_per_m2": -3.02, "asymmetry": 0.8}, "C5": {"Vzz_1e21_V_per_m2": 4.55, "asymmetry": 0.16}, "C6": {"Vzz_1e21_V_per_m2": 2.58, "asymmetry": 0.39}, "C7": {"Vzz_1e21_V_per_m2": 3.33, "asymmetry": 0.12}, "C8": {"Vzz_1e21_V_per_m2": 3.18, "asymmetry": 0.35}, "C9": {"Vzz_1e21_V_per_m2": 3.31, "asymmetry": 0.24}, "H1": {"Vzz_1e21_V_per_m2": 2.66, "asymmetry": 0.06, "isotope": "2H", "quadrupole_coupling_size_MHz": 0.184, "highest_NQR_line_MHz": 0.141}, "H2": {"Vzz_1e21_V_per_m2": 2.71, "asymmetry": 0.13, "isotope": "2H", "quadrupole_coupling_size_MHz": 0.188, "highest_NQR_line_MHz": 0.147}, "H3": {"Vzz_1e21_V_per_m2": 2.85, "asymmetry": 0.06, "isotope": "2H", "quadrupole_coupling_size_MHz": 0.197, "highest_NQR_line_MHz": 0.15}, "H4": {"Vzz_1e21_V_per_m2": 4.08, "asymmetry": 0.11, "isotope": "2H", "quadrupole_coupling_size_MHz": 0.282, "highest_NQR_line_MHz": 0.219}, "H5": {"Vzz_1e21_V_per_m2": 2.77, "asymmetry": 0.05, "isotope": "2H", "quadrupole_coupling_size_MHz": 0.191, "highest_NQR_line_MHz": 0.146}, "H6": {"Vzz_1e21_V_per_m2": 3.92, "asymmetry": 0.12, "isotope": "2H", "quadrupole_coupling_size_MHz": 0.271, "highest_NQR_line_MHz": 0.211}, "H7": {"Vzz_1e21_V_per_m2": 2.87, "asymmetry": 0.05, "isotope": "2H", "quadrupole_coupling_size_MHz": 0.198, "highest_NQR_line_MHz": 0.151}, "H8": {"Vzz_1e21_V_per_m2": 2.76, "asymmetry": 0.07, "isotope": "2H", "quadrupole_coupling_size_MHz": 0.191, "highest_NQR_line_MHz": 0.146}, "H9": {"Vzz_1e21_V_per_m2": 2.82, "asymmetry": 0.04, "isotope": "2H", "quadrupole_coupling_size_MHz": 0.195, "highest_NQR_line_MHz": 0.148}, "O1": {"Vzz_1e21_V_per_m2": 12.9, "asymmetry": 0.2, "isotope": "17O", "quadrupole_coupling_size_MHz": 7.97, "highest_NQR_line_MHz": 2.37}, "O2": {"Vzz_1e21_V_per_m2": -17.4, "asymmetry": 0.96, "isotope": "17O", "quadrupole_coupling_size_MHz": 10.8, "highest_NQR_line_MHz": 2.87}, "O3": {"Vzz_1e21_V_per_m2": -14.5, "asymmetry": 0.83, "isotope": "17O", "quadrupole_coupling_size_MHz": 8.95, "highest_NQR_line_MHz": 2.44}, "O4": {"Vzz_1e21_V_per_m2": 12.8, "asymmetry": 0.26, "isotope": "17O", "quadrupole_coupling_size_MHz": 7.9, "highest_NQR_line_MHz": 2.34}, "O5": {"Vzz_1e21_V_per_m2": 12.7, "asymmetry": 0.32, "isotope": "17O", "quadrupole_coupling_size_MHz": 7.87, "highest_NQR_line_MHz": 2.32}, "N": {"Vzz_1e21_V_per_m2": 2.55, "asymmetry": 0.45, "Vzz_axis": "at 81° to the line to its nearest atom, an H", "isotope": "14N", "quadrupole_coupling_size_MHz": 1.26, "highest_NQR_line_MHz": 1.09}, "S": {"Vzz_1e21_V_per_m2": 7.77, "asymmetry": 0.03, "isotope": "33S", "quadrupole_coupling_size_MHz": 13.0, "highest_NQR_line_MHz": 6.52}}}, "ground_state": {"method": "r²SCAN+rVV10", "program": "dft", "energy_above_hull_meV_per_atom": 201, "magnetic_order": "none"}, "notes_on_the_results": {"notes": ["By Löwdin's projections, N's p orbital along the axis of Vzz holds 1.19 electrons, and the two across it 1.37 each on average. These counts move charge from anions to cations, so they compare only between sites with like neighbours, and to about 0.03 electron. In our tests an imbalance of under 0.2 electron followed the gradient poorly.", "Where the asymmetry is near 1, Vzz's sign and axis say little.", "The remaining notes are on the crystal's structure and ground state.", "Its volume ends 6% smaller than in the measured structure from which it began. The calculation leaves out thermal and zero-point expansion."]}, "run_times": {"this_property": ["r²SCAN+rVV10 single point with electric field gradients (50 atoms, 96 k-points): 21 s on 16 vCPUs (AMD EPYC).", "r²SCAN+rVV10 single point (50 atoms, 96 k-points): 36 s on 16 vCPUs (AMD EPYC).", "Together these used 15 vCPU-minutes."]}}